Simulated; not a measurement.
{"formula": "La2Pt3", "space_group": "Cmce", "property": "Bader charges", "method": {"name": "r²SCAN, with Bader's analysis of the density", "program": "our DFT code", "known_error": "In our tests on over 100 crystals, our DFT code's and VASP's mean charges of an element differed by 0.01 e in the median, and by about 0.3 e at most, in perchlorates, where our DFT code's match a calculation with all the electrons."}, "notes": ["Sites are numbered by element in the order of the structure's list, and are given only where an element's atoms differ by 0.05 e or more.", "A Bader charge is not an oxidation state: in a salt it's usually smaller, and in an alloy it also counts how the atoms share the space.", "Our own script averages the atoms' charges, and gives any maximum of the density on a bond between two like atoms of a non-metal or metalloid to those atoms.", "Electrons between the atoms, as in an electride, count as an atom's unless the density has a maximum there.", "The values leave out spin–orbit coupling."], "structure": {"cell": {"a": 5.598, "b": 9.366, "c": 8.653}, "sites": [["La", "8f", 0, 0.1577, 0.4065], ["Pt", "4a", 0, 0, 0], ["Pt", "8e", 0.25, 0.4034, 0.25]], "relaxed_in": "r²SCAN", "starting_structure": "a calculated one from the Alexandria database"}, "values": {"mean_charges_e": {"La": 1.53, "Pt": -1.02}, "charges_of_unlike_sites_e": {"Pt1": -0.96, "Pt2": -1.05}, "mean_basin_volumes_Å3": {"La": 21.1, "Pt": 23.8}}, "ground_state": {"method": "r²SCAN", "program": "our DFT code", "energy_above_hull_meV_per_atom": 40, "magnetic_order": "none"}, "run_times": {"this_property": ["Our DFT code, r²SCAN single point with Bader charges (10 atoms, 384 k-points): 75 s on 4 vCPUs (Intel Xeon)."]}}